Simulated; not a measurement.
{"formula": "Cs2LiPuBr6", "space_group": "P-3m1", "property": "magnetic ground state among collinear orders", "method": {"name": "r²SCAN+U (U = 1 eV on Pu)", "program": "dft", "known_error": "Our tests don't give its error for the magnetic order of a compound of Np or Pu, and it can choose the wrong order, or give one to a crystal that really has none."}, "notes": ["The moments are spins alone, and a site's is that within a sphere whose radius is about 0.4 of its atom's shortest bond.", "The values with spin–orbit coupling rest on a further run, with no atom moved and the spins started along c. All the others leave it out. A small change in an actinide's spin doesn't show that the coupling matters little.", "The moments on plutonium are the spins alone, without the orbital moment, which opposes the spin and is usually as large or larger. The real moments on plutonium, and their order, may be quite different, or they may vanish. With five 5f electrons plutonium's real moment is about 1 μB at most, and with six it is zero, so a larger spin here doesn't mean a larger real moment.", "With spin–orbit coupling a gap in r²SCAN+U is usually too narrow, so it needn't be nearer the real one than the gap without."], "caution": "Some of these results are doubtful; see the notes after them.", "values": {"magnetic_order": "ferromagnetic", "kind_of_order_is_decided_in_this_method": false, "net_moment_μB_per_formula_unit": 5.0, "magnetisation_T": 0.16, "site_moments_μB": {"Pu": 4.79}, "with_spin_orbit": {"sizes_of_spin_moments_μB": {"Pu": 4.63}, "net_spin_moment_μB_per_formula_unit": 4.86}, "without_it_on_the_same_k_points": {"sizes_of_spin_moments_μB": {"Pu": 4.79}, "net_spin_moment_μB_per_formula_unit": 5.0}, "list_of_orders": [{"order": "spins opposed in none of the Pu–Pu pairs at 6.86 Å and all at 7.81 Å", "energy_meV_per_magnetic_atom": -0.1}, {"order": "spins opposed in none of the Pu–Pu pairs at 6.86 Å and half at 7.81 Å", "energy_meV_per_magnetic_atom": 0.0}, {"order": "parallel spins", "energy_meV_per_magnetic_atom": 0}, {"order": "spins opposed in all of the Pu–Pu pairs at 6.86 Å and all at 7.81 Å", "energy_meV_per_magnetic_atom": 0.0}]}, "structure": {"cell": {"a": 7.815, "c": 6.861}, "sites": [["Cs", "2d", "1/3", "2/3", 0.2318], ["Li", "1a", 0, 0, 0], ["Pu", "1b", 0, 0, 0.5], ["Br", "6i", 0.1655, 0.8345, 0.76]], "relaxed_in": "r²SCAN+U (U = 1 eV on Pu)", "starting_structure": "a calculated one from the Alexandria database"}, "ground_state": {"method": "r²SCAN+U", "program": "dft", "energy_above_hull_meV_per_atom": 11}, "notes_on_the_results": {"notes": ["By their coarse meshes of k-points, the list's energies can be several meV off.", "The lowest orders that were compared lie within 1 meV per magnetic atom of each other, so in this method the crystal would order only below about 10 K, if at all, unless other pairs of spins couple more strongly.", "The crystal lies 11 meV per atom above another structure of this formula, one built by analogy with a form of Cs₂LiCeBr₆, in space group Fm-3m.", "The magnetic order is undecided, since the lowest states are too close to rank with confidence. One of them has opposed spins and no net moment, and the values are for another.", "No state is clearly lower than this one, of those found from six collinear starts. The list's distances and energies, per Pu, are from rougher runs with fewer k-points, on the structure relaxed from parallel spins. With the full k-points, and relaxed only where that promised a gain, the best other state lies 0.1 meV per Pu lower. That is so slight that parallel spins are shown by convention. The list leaves out further states, from +0.1 up.", "An order of the f orbitals strains the crystal by up to 1.6% and shifts atoms by up to 0.10 Å, which is averaged out in the structure that is given.", "The electrons with a U may settle in several states, and this is the lowest that a search found in this cell. The orbitals with a U have less symmetry than the starting structure, and the atoms were free to follow. An order of f orbitals can distort a crystal far more here than it really does."]}}